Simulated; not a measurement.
{"formula": "MgZrTi3S8", "space_group": "R-3m", "property": "magnetic moments under pressure", "method": {"name": "r²SCAN, from cells of slightly less and more volume with the shape and atoms relaxed, at 0 K", "program": "dft", "known_error": "In our tests of r²SCAN on three strongly magnetic metals, the net moment's fall with pressure was within 12% of the measured one in two of them, but three times too small in YFe₂, and in 29 crystals whose d ln m/d ln V was 1 or more, another meta-GGA found no magnetic order in half, and typically differed by a factor of two in the rest."}, "notes": ["The remaining notes are on the crystal's structure and ground state.", "Without a U, r²SCAN can turn an insulating sulfide or selenide with moments into a metal, as r²SCAN did GaV₄S₈ in our tests, though most such metals had no gap in HSE06 either."], "caution": "Some of these results are doubtful; see the notes after them.", "values": {"log_moment_slope_with_log_volume": null, "hydrostatic_bulk_modulus_GPa": 48.8}, "structure": {"cell": {"a": 6.997, "c": 18.652}, "sites": [["Mg", "3a", 0, 0, 0], ["Zr", "3b", 0, 0, 0.5], ["Ti", "9d", 0.5, 0, 0.5], ["S", "6c", 0, 0, 0.24], ["S", "18h", 0.1621, 0.8379, 0.0878]], "relaxed_in": "r²SCAN", "starting_structure": "a calculated one, made by putting other elements into a structure from the Materials Project or the Crystallography Open Database and relaxing it with the learned potential PET-OMat"}, "ground_state": {"method": "r²SCAN", "program": "dft", "energy_above_hull_meV_per_atom": 23, "magnetic_order": "antiferromagnetic"}, "notes_on_the_results": {"notes": ["With 2% less and more volume (steps of 0.02 in ln V), and the shape and atoms relaxed, in the same magnetic order, the pressure changes by +1.02 and −0.93 GPa, which is a bulk modulus of 48.8 GPa. Each 1% of volume changes a by 0.22% and c by 0.56%.", "The integral of the spin density's size, which is 0.12 μB per atom, changes by −13.04% when squeezed and by +7.73% when stretched. Those make no single slope, as where the spin state changes. The squeezed side alone gives a d ln m/d ln V of 6.52 and the stretched side 3.86, and neither counts as a result.", "The remaining notes are on the crystal's structure and ground state.", "DFT often gives a metal weak moments that the real one lacks, so this one's may not be real."]}, "run_times": {"this_property": ["r²SCAN relaxation in a fixed cell, 7 runs (26 atoms, 192 k-points, spin-polarised): from 3.6 min (3 steps) to 8.2 min (5 steps) on 16 vCPUs (AMD EPYC), summing to 39 min."]}}